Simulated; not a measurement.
{"formula": "YScRuIn", "space_group": "P4mm", "property": "electric field gradients and quadrupole couplings", "method": {"name": "r²SCAN", "program": "dft", "known_error": "In our tests on 74 crystals, 83 quadrupole couplings of various elements lay typically 10% from the measured ones, and within 25% four times in five, though small ones can be far off."}, "notes": ["The gradients are for atoms at rest. Vzz is the tensor's principal value of largest size. A coupling is the size of eQVzz/h, for the isotope's tabulated quadrupole moment Q (Stone, IAEA, INDC(NDS)-0833, 2021).", "Spin–orbit coupling is left out, which can move the gradients at and beside In. In our tests it moved some heavy elements' by next to nothing, and Bi's in Bi₂Se₃ by over half."], "caution": "Some of these results are doubtful; see the notes after them.", "structure": {"cell": {"a": 3.386, "c": 7.402}, "sites": [["Y", "1a", 0, 0, 0], ["Sc", "1a", 0, 0, 0.4248], ["Ru", "1b", 0.5, 0.5, 0.2377], ["In", "1b", 0.5, 0.5, 0.6886]], "relaxed_in": "r²SCAN", "starting_structure": "a calculated one from the Alexandria database"}, "values": {"sites": {"Y": {"Vzz_1e21_V_per_m2": -0.75, "asymmetry": 0.0}, "Sc": {"Vzz_1e21_V_per_m2": 1.73, "asymmetry": 0.0, "isotope": "45Sc", "quadrupole_coupling_size_MHz": 9.19, "highest_NQR_line_MHz": 1.97}, "Ru": {"Vzz_1e21_V_per_m2": 4.24, "asymmetry": 0.0, "isotope": "101Ru", "quadrupole_coupling_size_MHz": 47.1, "highest_NQR_line_MHz": 14.1}, "In": {"Vzz_1e21_V_per_m2": -4.64, "asymmetry": 0.0, "Vzz_axis": "along c (towards a neighbouring Ru)", "isotope": "115In", "quadrupole_coupling_size_MHz": 86.6, "highest_NQR_line_MHz": 14.4}}}, "ground_state": {"method": "r²SCAN", "program": "dft", "energy_above_hull_meV_per_atom": 20, "magnetic_order": "none"}, "notes_on_the_results": {"notes": ["By Löwdin's projections, In's p orbital along the axis of Vzz holds 0.91 electrons, and the two across it 0.78 each on average. These counts move charge from anions to cations, so they compare only between sites with like neighbours, and to about 0.03 electron. In our tests an imbalance of under 0.2 electron followed the gradient poorly.", "At Y, Sc and Ru, a coarser mesh of k-points may change the gradient by up to a quarter, or by 0.04 × 10²¹ V/m² where it is small."]}, "run_times": {"this_property": ["r²SCAN single point with electric field gradients (4 atoms, 11,638 k-points): 23 s on 16 vCPUs (AMD EPYC).", "r²SCAN single point with electric field gradients (4 atoms, 4,624 k-points): 37 s on 4 vCPUs (AMD EPYC).", "r²SCAN single point (4 atoms, 2,352 k-points): 33 s on 4 vCPUs (AMD EPYC).", "Together these used 11 vCPU-minutes."]}}